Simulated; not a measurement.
{"formula": "CsPbVO4", "space_group": "P2_1/m", "property": "refractive index and optical absorption", "method": {"name": "r²SCAN by independent particles, moved to HSE06's gap, without excitons, local fields, phonons or spin–orbit coupling", "program": "dft", "known_error": "In our tests on 54 crystals with direct gaps over 1.2 eV, it missed the refractive index measured below the gap by 3% on average, while Abbe numbers were about a quarter too high, and absorption near the edge was often only half the measured."}, "notes": ["If p, d or f levels of Pb form a band edge, spin–orbit coupling mixes them, which can brighten a weak or forbidden transition, though not one that parity forbids, and can shrink the spread between polarisations.", "The onsets share the error of HSE06's gap. In our tests on 35 oxides of early transition metals to which it gave over 4 eV, HSE06's gap was always wider than the measured one, mostly an edge of absorption, by 1.0 eV on average.", "Coordinates of k are in the reciprocal axes of the conventional cell.", "The remaining notes are on the crystal's structure and ground state.", "In a chromate or an alkali metal's vanadate, the gap in r²SCAN can be too wide, as four were by 15 to 23% in our tests.", "With spin–orbit coupling a gap in r²SCAN is usually too narrow, so it needn't be nearer the real one than the gap without."], "caution": "Some of these results are doubtful; see the notes after them.", "values": {"refractive_index_at_long_wavelengths": 1.9, "electronic_permittivity": 3.59, "refractive_index_at_589_nm": 1.94, "refractive_index_at_589_nm_by_polarisation": {"at 33° from c": 1.91, "along b": 1.93, "at 16° from a": 1.99}, "birefringence_at_long_wavelengths": 0.064, "birefringence_at_589_nm": 0.076, "abbe_number": 27, "onset_of_direct_absorption_at_1_per_μm_eV": 5.0, "onset_above_band_gap_eV": 0.14, "onset_of_direct_absorption_at_10_per_μm_eV": 5.01, "direct_absorption_at_589_nm_per_μm": 0, "efficiency_of_an_ideal_solar_cell_0.5_μm_thick_by_direct_absorption_percent": 0.0}, "structure": {"cell": {"a": 6.522, "b": 6.028, "c": 7.81, "beta": 107.38}, "sites": [["Cs", "2e", 0.2212, 0.25, 0.4503], ["Pb", "2e", 0.2778, 0.25, 0.961], ["V", "2e", 0.7576, 0.25, 0.8384], ["O", "2e", 0.878, 0.25, 0.676], ["O", "2e", 0.9533, 0.25, 0.0411], ["O", "4f", 0.4047, 0.5172, 0.1783]], "relaxed_in": "r²SCAN", "starting_structure": "a calculated one from the Alexandria database"}, "ground_state": {"method": "r²SCAN", "program": "dft", "energy_above_hull_meV_per_atom": 10, "magnetic_order": "none"}, "notes_on_the_results": {"notes": ["Every transition is moved up by 0.97 eV, which makes the least direct gap 5.00 eV, as in HSE06. The band gap in HSE06 is 4.86 eV, and without phonons nothing is absorbed between the two.", "The transition across r²SCAN's least direct gap, at a point near k = (0.5, 0.24, −0.15), is weak: its Kane energy 2|p|²/m is 0.78 eV, as a mean over polarisations. The first transition at that point whose mean Kane energy is 1 eV or more lies 1.29 eV higher. But absorption is strong just above that gap, so the transition across the least direct gap doesn't describe the edge.", "Some polarisation reaches 1 per μm at 5.00 eV, and at 5.09 eV all of them do, a spread of 0.09 eV. The first polarisation lies at 9° from a and the last nearly perpendicular to the ab plane, 90° apart.", "Up to 12 eV, the mean ε₂, smoothed by 0.1 eV, has peaks of 3.3 at 5.5 eV and 6.5 at 8.4 eV.", "Spin–orbit coupling, which is left out, narrows the least direct gap by 0.25 eV, and may move the onsets by as much.", "The remaining notes are on the crystal's structure and ground state.", "The crystal lies 10 meV per atom above another structure of this formula, one built by analogy with a form of CsPbPO₄, in space group Pnma."]}, "run_times": {"this_property": ["HSE06 single point with band energies (14 atoms, 3×3×3 k-mesh, bands at 8 k-points): 10 s on 16 vCPUs (AMD EPYC).", "r²SCAN single point with independent-particle optics (14 atoms, 60 k-points, 30-point k-mesh for the optics, 126 bands, k·p interpolation between the k-points): 2.1 min on 4 vCPUs (Intel Xeon).", "r²SCAN single point with independent-particle optics (14 atoms, 60 k-points, 1 k-point for the optics, 40 empty bands): 39 s on 4 vCPUs (Intel Xeon).", "Together these used 14 vCPU-minutes."]}}